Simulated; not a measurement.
{"formula": "Sr2FeWO6", "space_group": "P-1", "property": "magnetic ordering temperature, exchange couplings and magnons", "method": {"name": "r²SCAN+U (U = 2.5 eV on Fe and 3 eV on W) fit to collinear orders' energies, with a classical Monte Carlo", "program": "The DFT code and UppASD 6.0.2", "known_error": "On oxides and fluorides with a U it was mostly too low, and came within a quarter of the measured ordering temperature for 7 of 9 in our first test but only 1 of 11 in a second, where it gave 0.1 to 2 times the measured one, and it was far too high for a ferromagnetic iodide."}, "notes": ["The couplings are from the energies of collinear orders, with the relaxed crystal held. 19 runs were made, in cells of up to 40 atoms. The k-meshes have 16 to 32 points.", "The magnons are from linear spin-wave theory without anisotropy.", "The Curie–Weiss temperature is much rougher than an ordering temperature, and can have the wrong sign where couplings compete.", "A coupling's neighbours are the number of such pairs that an atom of its first site has, on average.", "With the same couplings, quantum spins S would have mean-field and Curie–Weiss temperatures (S + 1)/S times as large as these classical ones.", "With a U the couplings and magnons may still be too strong. Classical spins order too low, which can hide that in the temperature.", "An element's sites are numbered as they come in the structure.", "The values leave out spin–orbit coupling.", "The remaining notes are on the crystal's structure and ground state.", "In our tests on oxides, the gap in r²SCAN with a U missed measured ones by 0.5 eV on average, and was about as often too wide as too narrow.", "r²SCAN+U can choose the wrong magnetic order, or give one to a crystal that really has none."], "caution": "The crystal's structure or ground state is in some doubt; see the notes after the results.", "structure": {"cell": {"a": 5.578, "b": 5.662, "c": 9.701, "alpha": 89.45, "beta": 73.37, "gamma": 60.85}, "sites": [["Sr", "2i", 0.2422, 0.3795, 0.1267], ["Sr", "2i", 0.2523, 0.8744, 0.6218], ["Fe", "1a", 0, 0, 0], ["Fe", "1g", 0, 0.5, 0.5], ["W", "2i", 0.4943, 0.7521, 0.2485], ["O", "2i", 0.201, 0.8559, 0.1537], ["O", "2i", 0.2299, 0.3471, 0.6524], ["O", "2i", 0.2408, 0.0931, 0.3791], ["O", "2i", 0.2629, 0.5914, 0.8801], ["O", "2i", 0.3095, 0.583, 0.3807], ["O", "2i", 0.3294, 0.0866, 0.8838]], "relaxed_in": "r²SCAN+U (U = 2.5 eV on Fe and 3 eV on W)", "starting_structure": "a calculated one from the Materials Project"}, "values": {"neel_temperature_K": 35, "mean_field_temperature_K": 48, "curie_weiss_temperature_K": -35, "model_keeps_the_order": true, "magnon_bandwidth_meV": 9.1, "fastest_magnon_speed_km_per_s": 5.3, "slowest_magnon_speed_km_per_s": 1.5, "mean_spins_with_what_they_induce_μB": {"Fe2": 4.0, "Fe1": 4.0}, "chief_couplings": [{"pair": "Fe2–Fe2", "distance_Å": 5.58, "neighbours": 2, "spins": "parallel", "J_meV": -0.86}, {"pair": "Fe2–Fe2", "distance_Å": 5.66, "neighbours": 2, "spins": "opposed", "J_meV": -0.6}, {"pair": "Fe2–Fe2", "distance_Å": 5.69, "neighbours": 2, "spins": "opposed", "J_meV": -0.81}, {"pair": "Fe1–Fe1", "distance_Å": 5.58, "neighbours": 2, "spins": "parallel", "J_meV": -1.22}, {"pair": "Fe1–Fe1", "distance_Å": 5.66, "neighbours": 2, "spins": "opposed", "J_meV": -0.57}, {"pair": "Fe1–Fe1", "distance_Å": 5.69, "neighbours": 2, "spins": "opposed", "J_meV": -0.34}, {"pair": "Fe2–Fe1", "distance_Å": 5.59, "neighbours": 2, "spins": "opposed", "J_meV": -1.06}, {"pair": "Fe2–Fe1", "distance_Å": 5.64, "neighbours": 2, "spins": "parallel", "J_meV": 0.97}, {"pair": "Fe2–Fe1", "distance_Å": 5.66, "neighbours": 2, "spins": "parallel", "J_meV": 0.9}, {"pair": "Fe2–Fe1", "distance_Å": 7.89, "neighbours": 2, "spins": "opposed", "J_meV": -3.16}]}, "measured": ["Measured on Sr2FeWO6 (double perovskite, P21/c): Néel temperature 39 K.", "Measured on Sr2FeWO6 (P21/c): Néel temperature 40 K."], "ground_state": {"method": "r²SCAN+U", "program": "dft", "energy_above_hull_meV_per_atom": 0, "magnetic_order": "antiferromagnetic"}, "notes_on_the_results": {"notes": ["They are fitted to E = −Σ J e·e over pairs of unit vectors, so a positive J favours parallel spins. There are 10 couplings, out to 7.9 Å, which take in those of longer bonds. The fit has no separate term for one bond within that reach, at 7.91 Å, so its coupling is either missing or taken in by others. The fit misses the energies by 0.05 meV per spin, where those energies span 12 meV per spin.", "All of one atom's couplings add up to: Fe2 +13.3, Fe1 +11.6 meV. In such a sum each counts as positive where it favours this order. In the model, parallel spins lie 11 meV per spin above this order, with the structure held.", "In the model this order is stable against every small turn, so no spiral, canting or other order lies lower.", "The remaining notes are on the crystal's structure and ground state.", "The crystal's relaxation began in space group P1 with 20 atoms in the primitive cell, and ended within 0.03 Å of the higher symmetry of space group P-1.", "The lowest calculated mixture of competing phases rests on the fitted energy of Fe, with which that metal's compounds are usually off by 0.1 eV for each of its atoms, and seldom by over 0.3. Alloys and other metal-rich compounds of Fe are left out in r²SCAN+U, and one of them might lower the mixture."]}, "run_times": {"this_property": ["r²SCAN+U single point, 19 runs (spin-polarised): from 18 s (20 atoms, 32 k-points) to 74 s (40 atoms, 16 k-points) on 16 vCPUs (Intel Xeon), summing to 15 min.", "UppASD, classical Heisenberg Monte Carlo temperature scan with the model's ground state and spin waves (4 spins and 28 couplings per cell, supercells of some thousands of spins): 20 s on 16 vCPUs (AMD EPYC).", "Together these used 4.0 vCPU-hours."]}}